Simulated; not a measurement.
{"film": "amorphous In–Ga–Zn oxide (In:Ga:Zn = 1:3:2)", "defect": "one added H", "method": "Plane-wave PAW DFT in VASP 6.6.1, with the potentials In_d, Ga_d_GW, Zn, O and H, at 450 eV, in a periodic amorphous cell of about 72 metal atoms, made self-consistent at the one k-point (¼, ¼, ¼). Each run begins with a rough one in PBEsol, which in a charged cell gives a BRMIX warning, as it starts from neutral atoms. Every run is a single point at a structure that r²SCAN relaxed in our DFT code, in a cell that a learned potential had quenched. A defect's structure is a minimum from a search about one site. It needn't be the lowest there, nor its charge the stable one. The cell has one defect for about 100 O, and a uniform background cancels any charge. Its O are matched to the perfect film's by the least movement, which also names any vacant site, and a distance from the defect is from the nearest of that site and its H. r²SCAN and LAK are meta-GGAs, and HSE06 is a screened hybrid. A quadrupole coupling, as NMR sees it, is C_Q = eQV_zz/h, where V_zz is the largest principal value in size of the electric field gradient at the nucleus, with the atoms at rest and no spin. η is that tensor's asymmetry, from 0 to 1, and near 1 the sign of C_Q means little. Q is 2.85783 for ²H, −25.58 for ¹⁷O, 772 for ¹¹⁵In, 107 for ⁷¹Ga and 122 for ⁶⁷Zn, in mb (Pyykkö, Mol. Phys. 116, 1328, 2018), the last good to 8%. The cores are frozen, so their polarisation is left out. The atoms described are any H, any hydroxyl's O, the nearest metal to any H on metal and, where electrons are trapped, the nearby metal or pair of metals whose spheres gain most s electrons in r²SCAN. Beside an H, those must also match the metals that hold the electrons in our DFT code. If that leaves no O or no metal, the most changed one is added, which is that within 4 Å whose 1s level the defect moves most, up or down. In, Ga and Zn count as bonded to O within 2.65, 2.35 and 2.5 Å, and to H within 2.45, 2.2 and 2.25, and H to O within 1.3.", "film's_making": "The film is modelled by 8 cubic, periodic and stoichiometric cells of 168 atoms, with no surface and no hydrogen of their own. A learned potential cooled each from a melt, at 10 K/ps from 1,900 to 700 K, at no pressure. r²SCAN relaxed the cells to zero pressure, though a cube keeps a shear stress of about 1 GPa, and aged them: it put a vacancy (neutral, and +2) or a proton at each O, or a hydride beside each metal atom, relaxed, undid that and relaxed again, and kept any form that was over 0.04 eV lower with no O–O or metal–metal bond. A wider search can still find lower ones. A sputtered or ALD film isn't made so, and its structure may differ.", "known_errors": "Against PySCF's r²SCAN with all electrons in 11 small molecules, the gradients at In, Ga and Zn were on average 10 to 12% too small with the usual potentials, and 2 to 4% with semicore ones, which free the next s and p shells. With either they were about 4% too small at O, and 3% too large at H. In four cells of amorphous InGaZnO₄, semicore potentials raised In's by 10%, Ga's by 9% and Zn's by 4%. No value here is corrected for that. In five defects' cells with the usual potentials, a cutoff of 600 eV or four k-points moved an element's in r²SCAN by under 1% on average. No larger cell was tried, and no second code has repeated a film.", "lab_check": "Against seven measured couplings of Zn, Ga and O in crystalline oxides and hydroxides, r²SCAN's median miss was 20%, which misses our bar of 15%, LAK's 20% and HSE06's 18%. r²SCAN's were 20 to 26% too small at three Ga, 43% at the one Zn, and up to 17% too large at three O. With semicore potentials, which we tried afterwards, its median miss was 18%. We found none at In or H, or in a film.", "series": "Quadrupole couplings: added H atoms in amorphous In–Ga–Zn oxide (In:Ga:Zn = 1:3:2)", "cell": {"name": "cell 1, site 87", "atoms_with_no_defect": "In12 Ga36 Zn24 O96", "side_Å": 12.82, "film's_density_g/cm³": 5.48}, "charge": "+1", "hydrogen_is": "a hydroxyl", "atoms_within_4_Å_of_the_defect_or_described_below,_by_their_numbers_in_this_cell,_xyz_in_Å": "H 168: 0.00 0.00 0.00; O 135: 0.63 -0.28 -0.69; O 119: -1.20 0.83 1.46; Zn 53: -1.90 -1.23 0.64; Zn 64: 0.66 -2.30 -0.81; Ga 16: 0.07 0.84 -2.43; O 118: -1.56 1.40 -1.60; Zn 60: -1.11 2.41 0.02; In 8: 2.37 1.16 -0.37; Ga 37: 0.42 1.43 2.32; O 123: -1.32 -2.30 -0.84; O 117: 2.10 0.79 1.68; O 87: 0.98 2.28 -1.41; O 167: 0.38 3.02 1.23; O 100: 0.60 -0.23 3.49; O 74: -1.57 -2.54 2.04; O 140: 1.79 0.35 -3.13; O 157: -0.84 -0.47 -3.54; O 164: -3.62 -0.34 0.92; O 141: 3.74 -0.28 -0.76; Ga 34: -2.92 0.69 2.44; O 162: 1.67 -2.59 -2.39; In 6: -2.25 -1.78 -2.72; Ga 38: 2.42 -0.77 3.05", "about_this_form": ["A wider search in r²SCAN has since found a lower form at this site and charge."], "nuclei": [{"nucleus": "²H of atom 168", "is": "a hydroxyl's H", "neighbours_(and_how_many_O_each_metal_has)": "nearest O at 0.972 and 2.07 Å; its O has Zn at 2.02 Å (4 O), Ga at 2.14 Å (6 O), In at 2.28 Å (5 O)", "C_Q_MHz": {"r²SCAN": 0.276, "LAK": 0.276, "HSE06": 0.278}, "η": {"r²SCAN": 0.06, "LAK": 0.06, "HSE06": 0.06}}, {"nucleus": "¹⁷O of atom 135", "is": "a hydroxyl's O", "neighbours_(and_how_many_O_each_metal_has)": "Zn at 2.02 Å (4 O), Ga at 2.14 Å (6 O), In at 2.28 Å (5 O); H at 0.972 Å", "from_the_defect_Å": 0.97, "in_the_perfect_film": "Zn at 1.96 Å (4 O), Ga at 1.98 Å (6 O), In at 2.19 Å (5 O), Zn at 2.28 Å (5 O)", "moved_from_there_Å": 0.23, "in_the_perfect_film_in_r²SCAN": {"C_Q_MHz": 2.15, "η": 0.97}, "C_Q_MHz": {"r²SCAN": -6.29, "LAK": -6.59, "HSE06": -6.31}, "η": {"r²SCAN": 0.42, "LAK": 0.38, "HSE06": 0.42}}, {"nucleus": "⁶⁷Zn of atom 53", "is": "the most changed metal within 4 Å", "neighbours": "O at 1.91, 1.94, 1.96 and 2.32 Å; nearest metal Ga at 2.82 Å", "from_the_defect_Å": 2.35, "in_the_perfect_film": "O at 1.99, 2.06, 2.14, 2.20 and 2.28 Å; nearest metal Zn at 2.83 Å", "moved_from_there_Å": 0.53, "in_the_perfect_film_in_r²SCAN": {"C_Q_MHz": 18.4, "η": 0.93}, "C_Q_MHz": {"r²SCAN": 31.5, "LAK": 31.8, "HSE06": 31.9}, "η": {"r²SCAN": 0.42, "LAK": 0.42, "HSE06": 0.45}}], "other_atoms_within_4_Å": {"columns": "the atom (and its neighbours), its distance from the defect in Å, C_Q in MHz in the perfect film in r²SCAN, the same here in r²SCAN, LAK and HSE06, and η here in r²SCAN", "rows": ["O 119 (Ga2Zn2) 2.07 -3.04 3.10 3.02 3.17 0.76", "Zn 64 (4 O) 2.52 22.2 23.7 24.2 23.9 0.42", "Ga 16 (6 O) 2.57 19.6 26.2 26.6 26.9 0.32", "O 118 (Ga2Zn) 2.64 4.36 4.63 4.32 4.82 0.60", "Zn 60 (4 O, was 5 O) 2.65 -19.2 21.8 22.3 22.3 0.92", "In 8 (5 O) 2.66 -268 -271 -269 -285 0.77", "Ga 37 (5 O) 2.76 18.4 16.5 16.6 17.2 0.23", "O 123 (InZn3) 2.78 1.44 -1.18 -1.18 -1.13 0.49", "O 117 (InGa2Zn) 2.80 2.51 2.55 2.40 2.68 0.67", "O 87 (In2Ga, was In2GaZn) 2.85 3.16 3.80 3.55 4.00 0.49", "O 167 (Ga2Zn) 3.29 -5.26 -5.06 -4.80 -5.25 0.95", "O 100 (Ga2Zn2) 3.55 -2.16 -2.12 -2.11 -2.15 0.80", "O 74 (GaZn2) 3.61 5.62 5.49 5.14 5.64 0.72", "O 140 (Ga2Zn) 3.62 -2.49 -2.50 -2.34 -2.65 0.99", "O 157 (InGa2) 3.66 4.42 4.55 4.28 4.72 0.46", "O 164 (InGa2Zn) 3.75 1.93 -1.63 -1.50 -1.74 0.10", "O 141 (InGaZn) 3.83 5.43 5.31 4.87 5.59 0.22", "Ga 34 (5 O) 3.87 -14.5 -19.6 -19.8 -20.3 0.61", "O 162 (Ga2Zn) 3.90 5.04 5.25 4.87 5.44 0.28", "In 6 (5 O) 3.95 153 -168 -165 -178 0.75", "Ga 38 (5 O) 3.97 15.2 12.5 12.5 12.8 0.17"]}, "run_times": ["r²SCAN ground state, with core levels and field gradients, in VASP, 2 runs (168 to 169 atoms): 708 to 764 s each on 16 vCPUs (AMD EPYC).", "LAK ground state, with core levels and field gradients, in VASP (169 atoms): 808 s on 16 vCPUs (Intel Xeon).", "HSE06 ground state, with core levels and field gradients, in VASP (169 atoms): 4,664 s on 16 vCPUs (AMD EPYC)."]}